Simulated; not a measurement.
{"formula": "Hf3ZrO8", "space_group": "I-42m", "property": "Seebeck coefficient against doping and temperature", "of": {"carriers": "electrons"}, "method": {"name": "Boltzmann equation at a constant relaxation time, on r²SCAN's bands with spin–orbit coupling", "program": "The DFT code and BoltzTraP2 26.3.1"}, "notes": ["BoltzTraP2 interpolated the bands from 211 k-points that symmetry leaves distinct, and misses further points near the edges by about 3 meV.", "Each mass is that of one parabolic band with as many electrons and the same conductivity or Seebeck coefficient.", "The values without an axis are for grains of all orientations side by side.", "While one sign of carrier conducts, the coefficient depends on how the relaxation time changes with energy, and not on its length. The second set of values has scattering in proportion to the density of states, which in doped crystals missed measurements by more, nearly always falling short, and sometimes had the wrong sign.", "Doping only moves the Fermi level in the static crystal's bands, which is crude at 10²¹ per cm³. Phonon drag and polarons are left out, and whether the crystal can be so doped or so heated isn't calculated.", "The remaining notes are on the crystal's structure and ground state.", "The gap in r²SCAN is typically 20 to 30% too narrow, by our tests."], "caution": "Some of these results are doubtful; see the notes after them.", "structure": {"cell": {"a": 5.067, "c": 10.419}, "sites": [["Hf", "2a", 0, 0, 0], ["Hf", "4d", 0, 0.5, 0.25], ["Zr", "2b", 0, 0, 0.5], ["O", "8i", 0.2487, 0.2487, 0.0985], ["O", "8i", 0.2498, 0.2498, 0.3478]], "relaxed_in": "r²SCAN", "starting_structure": "an ordered model of a disordered alloy, made by putting other elements into a structure from the Materials Project or the Crystallography Open Database and relaxing it with the learned potential PET-OMat"}, "values": {"net_doping_per_cm3": [1e+18, 1e+19, 1e+20, 1e+21], "seebeck_coefficient_microvolt_per_K": {"300 K": [-586, -392, -226, -98], "600 K": [-724, -526, -332, -153], "900 K": [-776, -578, -381, -190]}, "seebeck_coefficient_with_scattering_by_density_of_states_microvolt_per_K": {"300 K": [-459, -264, -91, -42], "600 K": [-599, -402, -212, -73], "900 K": [-679, -481, -286, -113]}, "seebeck_coefficient_by_axis_microvolt_per_K": {"a": {"300 K": [-590, -396, -229, -97], "600 K": [-724, -526, -331, -152], "900 K": [-775, -577, -379, -187]}, "c": {"300 K": [-556, -362, -197, -108], "600 K": [-723, -526, -334, -172], "900 K": [-791, -593, -397, -211]}}, "conductivity_over_relaxation_time_1e18_per_ohm_m_s": {"300 K": [0.022, 0.22, 2.0, 15], "600 K": [0.015, 0.15, 1.5, 13], "900 K": [0.011, 0.11, 1.1, 9.9]}, "conductivity_over_relaxation_time_by_axis_1e18_per_ohm_m_s": {"a": {"300 K": [0.03, 0.29, 2.7, 21], "600 K": [0.021, 0.21, 2.0, 17], "900 K": [0.015, 0.15, 1.5, 13]}, "c": {"300 K": [0.0073, 0.072, 0.59, 3.7], "600 K": [0.0044, 0.043, 0.42, 3.5], "900 K": [0.0034, 0.034, 0.33, 3.0]}}, "fermi_level_above_the_conduction_band_bottom_eV": {"300 K": [-0.1, -0.04, 0.03, 0.13], "600 K": [-0.29, -0.17, -0.05, 0.1], "900 K": [-0.51, -0.33, -0.15, 0.05]}, "conductivity_mass_in_electron_masses": {"300 K": [1.3, 1.3, 1.4, 1.9], "600 K": [1.8, 1.9, 1.9, 2.2], "900 K": [2.5, 2.5, 2.5, 2.9]}, "seebeck_mass_in_electron_masses": {"300 K": [2.0, 2.1, 2.6, 3.5], "600 K": [3.0, 3.0, 3.0, 3.2], "900 K": [3.0, 3.0, 3.0, 2.9]}, "highest_power_factor_over_relaxation_time_1e10_W_per_m_K2_s": {"300 K": 16, "600 K": 30, "900 K": 36}, "doping_at_that_power_factor_per_cm3": {"300 K": 6e+20, "600 K": 8e+20, "900 K": 1e+21}, "seebeck_coefficient_at_that_power_factor_microvolt_per_K": {"300 K": -128, "600 K": -168, "900 K": -190}, "gap_of_these_bands_eV": 5.04}, "ground_state": {"method": "r²SCAN", "program": "dft", "energy_above_hull_meV_per_atom": 43, "magnetic_order": "none"}, "notes_on_the_results": {"notes": ["The bands have a gap of 5.04 eV, against a gap of 5.04 eV without spin–orbit coupling.", "Within 0.3 eV of their bottom, the conduction bands have minima at Γ (one valley), at the zone-boundary point k = (0.5, 0.5, 0) (one valley, 0.07 eV higher) and at Γ (one valley, 0.10 eV higher). Here k is in the reciprocal axes of the conventional cell. Valleys with a barrier of under 15 meV between them count as one.", "The highest power factor is sought among the dopings of 10¹⁷ to 10²¹ per cm³ that give the coefficient the carriers' own sign, and leave the Fermi level within 0.5 eV of the gap. At 900 K it is still rising at one of those limits."], "on_the_method": {"known_error": "In our only tests with gaps over 1 eV in r²SCAN, on three oxides and TiCoSb, whose gaps reach 2.2 eV, it fell short of all 14 measured coefficients, typically by a third."}}, "run_times": {"this_property": ["r²SCAN+SOC single point with band energies, 3 runs (12 atoms, 75 k-points): from 16 s (bands at 41 k-points) to 40 s (bands at 168 k-points) on 16 vCPUs (AMD EPYC), summing to 73 s.", "BoltzTraP2, band interpolation and Boltzmann transport (12 atoms, 32 bands, 211 irreducible k-points): 17 s on 4 vCPUs (AMD EPYC).", "BoltzTraP2, band interpolation and search for valleys (12 atoms, 32 bands, 211 irreducible k-points): 5 s on 4 vCPUs (AMD EPYC).", "Together these used 21 vCPU-minutes."]}}